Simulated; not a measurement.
{"formula": "K2SnCl6", "space_group": "P2_1/c", "property": "band gap under pressure", "method": {"name": "r²SCAN+rVV10, from cells of slightly less and more volume with the shape and atoms relaxed, at 0 K", "program": "dft", "known_error": "In our tests of r²SCAN on nine mostly stiff crystals without moments, the gap's dE/d ln V was on average 1.0 eV from the measured one and its dE/dP 7 meV per GPa, though a soft crystal's error per GPa can be many times that."}, "notes": ["The slopes leave out spin–orbit coupling, which can change them.", "The remaining notes are on the crystal's structure and ground state.", "The gap of a halide in r²SCAN+rVV10 is typically 25 to 35% too narrow, by our tests."], "structure": {"cell": {"a": 6.971, "b": 7.027, "c": 12.095, "beta": 124.76}, "sites": [["K", "4e", 0.2633, 0.044, 0.7514], ["Sn", "2a", 0, 0, 0], ["Cl", "4e", 0.1887, 0.0006, 0.2431], ["Cl", "4e", 0.2287, 0.7197, 0.0237], ["Cl", "4e", 0.3086, 0.2065, 0.0293]], "relaxed_in": "r²SCAN+rVV10", "starting_structure": "a calculated one from the Materials Project"}, "values": {"gap_slope_with_pressure_meV_per_GPa": -102, "gap_slope_with_log_volume_eV": 1.67, "least_direct_gap_slope_with_log_volume_eV": 1.69, "hydrostatic_bulk_modulus_GPa": 16.3}, "measured": ["Measured on K2SnCl6 (Fm-3m): bulk modulus 14.3 GPa."], "ground_state": {"method": "r²SCAN+rVV10", "program": "dft", "energy_above_hull_meV_per_atom": 0, "band_gap_eV": 3.27, "band_gap_with_spin_orbit_eV": 3.26, "magnetic_order": "none"}, "notes_on_the_results": {"notes": ["With 2% less and more volume (steps of 0.02 in ln V), and the shape and atoms relaxed, the pressure changes by +0.35 and −0.30 GPa, which is a bulk modulus of 16.3 GPa. Each 1% of volume changes a by 0.33%, b by 0.49% and c by 0.22%, and the angles too.", "The r²SCAN+rVV10 gap changes by −34 meV when squeezed and by +33 meV when stretched, so dE/d ln V is 1.67 eV and dE/dP is −102.2 meV per GPa.", "The least direct gap changes by −34 meV when squeezed and by +34 meV when stretched, so its dE/d ln V is 1.69 eV and its dE/dP is −103.5 meV per GPa."]}, "run_times": {"this_property": ["r²SCAN+rVV10 relaxation in a fixed cell, 9 runs (18 atoms, 90 k-points): from 13 s (1 step) to 27 s (4 steps) on 16 vCPUs, summing to 2.9 min.", "r²SCAN+rVV10 single point with band energies, 3 runs (18 atoms, 24 k-points, bands at 38 k-points): 9 to 11 s each on 16 vCPUs, summing to 29 s.", "Together these used 55 vCPU-minutes."]}}